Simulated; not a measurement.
{"formula": "MgMnIr4Ga2", "space_group": "P4/mmm", "property": "magnetic moments under pressure", "method": {"name": "r²SCAN, from cells of slightly less and more volume with the shape and atoms relaxed, at 0 K", "program": "dft", "known_error": "In our tests of r²SCAN on three strongly magnetic metals, the net moment's fall with pressure was within 12% of the measured one in two of them, but three times too small in YFe₂, and in 29 crystals whose d ln m/d ln V was 1 or more, another meta-GGA found no magnetic order in half, and typically differed by a factor of two in the rest."}, "notes": ["The values leave out spin–orbit coupling.", "The remaining notes are on the crystal's structure and ground state.", "r²SCAN can give a metal moments that are too large, or that the real one lacks, and can choose the wrong order."], "structure": {"cell": {"a": 4.285, "c": 6.06}, "sites": [["Mg", "1a", 0, 0, 0], ["Mn", "1d", 0.5, 0.5, 0.5], ["Ir", "4i", 0, 0.5, 0.255], ["Ga", "1b", 0, 0, 0.5], ["Ga", "1c", 0.5, 0.5, 0]], "relaxed_in": "r²SCAN", "starting_structure": "a calculated one from the Open Quantum Materials Database"}, "values": {"log_moment_slope_with_log_volume": 0.61, "hydrostatic_bulk_modulus_GPa": 222}, "ground_state": {"method": "r²SCAN", "program": "dft", "energy_above_hull_meV_per_atom": 0, "magnetic_order": "antiferromagnetic"}, "notes_on_the_results": {"notes": ["With 2% less and more volume (steps of 0.02 in ln V), and the shape and atoms relaxed, in the same magnetic order, the pressure changes by +4.66 and −4.23 GPa, which is a bulk modulus of 222 GPa. Each 1% of volume changes a by 0.33% and c by 0.34%.", "The integral of the spin density's size, which is 0.56 μB per atom, changes by −1.22% when squeezed and by +1.21% when stretched, so d ln m/d ln V is 0.61."]}, "run_times": {"this_property": ["r²SCAN relaxation in a fixed cell, 8 runs (16 atoms, 384 k-points, spin-polarised): from 24 s to 59 s (both of those: 3 steps) on 16 vCPUs (AMD EPYC), summing to 5.1 min."]}}